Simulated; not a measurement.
{"formula": "SrSnS3", "space_group": "Pnma", "property": "point defect", "of": {"defect": "S vacancy", "site": ["S", "4c", 0.3472, 0.25, 0.5047]}, "method": {"name": "DD-RSH-CAM supercell at one k-point, with the atoms held where r²SCAN left them after a search in PBEsol, and corrected for its size", "program": "VASP 6.6.1, with our DFT code for the band gap and the permittivities, and pydefect 0.10.1 for the correction", "known_error": "Seven anion vacancies' levels were 0.2 eV from measured ones on average."}, "notes": ["Charges from +2 to 0 were calculated, in a supercell of 80 atoms whose images lie 11.4 Å apart. There, at one mean-value k-point, away from Γ, VASP relaxed nine defect structures with PBEsol, and then, with r²SCAN, the best at each charge that the defect held. A relaxation stops, often at its first step in the second functional, once it is predicted to gain under 4 meV more in the first or 8 meV in the second, and that gain is counted. One that runs out of steps may have up to 50 meV left. The size correction (after Kumagai and Oba) uses a static permittivity of 14 to 20 by axis. Of three sites it is on the one that is lowest at a charge of +2, by 0.07 and 0.53 eV in PBEsol. Its other charges were started only there, and on another site its levels may differ.", "VASP then ran DD-RSH-CAM on four of the defect's structures and on the perfect cell, with the atoms held. Those are the states that were stable in r²SCAN or might become so, and the hybrid hasn't tested any other charge. The valence-band top is the perfect cell's highest level, moved by r²SCAN's step from its k-point to the true top, and the gap of 1.9 eV is DD-RSH-CAM's by our DFT code. These values leave out spin–orbit coupling, which hardly changes the ground state's gap. DD-RSH-CAM's share of exact exchange falls from 100% at short range to 14% at long range, which is the inverse of the crystal's electronic permittivity, and is half way between at 0.4 Å.", "The remaining notes are on the crystal's structure and ground state.", "The gap in r²SCAN is typically 20 to 30% too narrow, by our tests."], "caution": "Some of these results are doubtful; see the notes after them.", "values": {"host_band_gap_eV": 1.92, "stable_charges": [2, 0], "further_charges_may_be_stable": true, "transition_levels": [{"charges": "+2/0", "above_valence_band_eV": 1.44, "below_conduction_band_eV": 0.48}]}, "structure": {"cell": {"a": 8.336, "b": 3.888, "c": 14.179}, "sites": [["Sr", "4c", 0.0754, 0.25, 0.1769], ["Sn", "4c", 0.3278, 0.25, 0.9422], ["S", "4c", 0.2039, 0.25, 0.785], ["S", "4c", 0.3472, 0.25, 0.5047], ["S", "4c", 0.4737, 0.25, 0.1043]], "relaxed_in": "r²SCAN", "starting_structure": "a calculated one from the Materials Project"}, "ground_state": {"method": "r²SCAN", "program": "our DFT code", "energy_above_hull_meV_per_atom": 4, "magnetic_order": "none"}, "notes_on_the_results": {"notes": ["As the Fermi level rises through the gap, the defect's charge goes from +2 to 0. (+2/0) lies 1.44 eV above the valence-band top and 0.48 eV below the conduction-band bottom. It takes more than one electron at once, but there the charge +1 lies 0.08 eV higher, so near that a negative U isn't shown. No negative state was found to be stable in the gap.", "Counting from the valence-band top, the study from r²SCAN's energies, in HSE06's gap of 1.6 eV, has (+2/+1) at 1.12 eV; (+1/0) at 1.31 eV. That puts (+2/+1) 0.49 eV and (+1/0) 0.29 eV below HSE06's conduction-band bottom. That study's energy at a charge of +1 isn't plain r²SCAN's, whose self-interaction tends to spread a carrier. The trapped electron's energy is taken from its orbital, as calculated in the same structure without that carrier. Not all of that study's levels are settled.", "At a charge of +2, its 2 nearest Sn (at first 2.59 Å away) move about 0.4 Å outwards. At a charge of 0, its 2 nearest Sn (at first 2.59 Å away) move by up to 0.4 Å outwards and 0.3 Å inwards.", "With self-interaction taken out, the study in r²SCAN traps an electron 0.49 eV from the conduction-band bottom, at a charge of +1. Methods can differ by half an eV or more on such a carrier, even on one structure.", "No run was made at a negative charge, since the search stops where PBEsol shows no level of the defect's own for more electrons, so such a state isn't ruled out."]}, "run_times": {"this_property": ["Our DFT code, r²SCAN DFPT permittivity and Born charges with their ground state (20 atoms, 60 k-points, further k-points of its own for the field's response): 56 s on 16 vCPUs (AMD EPYC).", "Our DFT code, RPA@r²SCAN dielectric matrix at one q-point with its ground state (20 atoms, 2 k-points, 1,917 empty bands, 150 eV screening cutoff): 73 s on 16 vCPUs (AMD EPYC).", "Our DFT code, DD-RSH-CAM single point (20 atoms, 32 k-points): 2.6 min on 32 vCPUs (Intel Xeon).", "Our DFT code, DD-RSH-CAM's screened stand-in single point with band energies (20 atoms, 32 k-points, bands at 4 k-points): 1.7 min on 32 vCPUs (AMD EPYC).", "Our DFT code, r²SCAN single point (20 atoms, 24 k-points): 17 s on 4 vCPUs (AMD EPYC).", "Our DFT code, HSE06 single point with band energies (20 atoms, 32 k-points, bands at 4 k-points): 2.6 min on 32 vCPUs (AMD EPYC).", "Our DFT code, r²SCAN single point with band energies (20 atoms, 42 k-points, bands at 4 k-points): 23 s on 4 vCPUs (AMD EPYC).", "Our DFT code, r²SCAN DFPT Γ-point phonons, permittivity and Born charges with their ground state (20 atoms, 60 k-points, further k-points of its own for the field's response): 1.7 min on 16 vCPUs (AMD EPYC).", "pydefect, finite-size charge corrections, 14 runs: 2 to 4 s each on 4 vCPUs (AMD EPYC), summing to 38 s.", "Its runs, timed or not, include those on the perfect crystal, and the semilocal search for the defect's structures."]}}